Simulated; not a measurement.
{"material": "amorphous As₁₃Se₈₇", "family": "infrared chalcogenide glasses", "design": {"base": "Se", "second": "As", "second_percent": 13, "third": null, "third_percent": 0, "fourth": null, "fourth_percent": 0}, "nominal_atomic_percent": {"As": 13.0, "Se": 87.0}, "method": "One cell of this glass, which learned potentials quenched from the melt and DFT then relaxed. One cell's values scatter about the glass's. The melts were cooled under a load, which was chosen to bring six trial glasses near their measured densities. So fast a quench leaves more disorder than a real glass has, and the composition may really crystallise or unmix. VASP then calculated the cells in r²SCAN+rVV10 at one k-point, without spin. A learned potential proposes how the ions follow a strain or a field, and directions in which it slides are pinned. That can leave one cell's modulus a fifth too high. The moduli are Voigt's averages, an upper bound. Neighbours are counted within 0.4 Å of the sum of their covalent radii but not across four-membered rings, and their means are over the atoms. The mean bond length averages each kind of bond's median. The formation energy is from the elements' crystals and molecules, with no correction. The electrons' responses are plain r²SCAN's. The spectrum is of independent electrons on a finer mesh, with the empty bands raised by HSE06's shift. Tauc's line is fitted where α is 100,000 to 400,000 per cm. The index is at 1550 nm, from that spectrum alone. The index leaves out the defects' absorption, below the Tauc gap or under 0.25 eV in r²SCAN. A nearly gapless cell's index can be a fifth from the others'.", "check_against_measurements": {"summary": "Against measurements on chalcogenide films and glasses, this method's mean error, and its root-mean-square error in a change, were: density 3% low and 4% (32 cases, and 1 with no value); Young's modulus 14% low and 20% (32 cases); index 7% high and 11% (18 cases); dielectric constant κ 4% high and 24% (8 cases, and 2 with no value); Tauc gap 22% low and 29% (27 cases). Over amorphous materials of all sorts, they were 1% high and 2% for 50 bond lengths, and 1% high and 13% for 53 coordination numbers. Between like materials the Tauc gap did no better than predicting no change. There were too few cases to judge dielectric constant κ. No formation energy or thermal conductivity was compared.", "properties": {"density": {"bar": "met", "least_change_taken_as_resolved": "10%"}, "Young's modulus": {"bar": "missed, with an error in a change of 20%, against a bar of 13% and 44% for predicting no change", "least_change_taken_as_resolved": "22%"}, "refractive index": {"bar": "missed, with an error in a change of 11%, against a bar of 3.5% and 22% for predicting no change", "least_change_taken_as_resolved": "13%"}, "mean bond length": {"bar": "missed, with an error in a change of 2.7% among films, against a bar of 2% and 22% for predicting no change", "least_change_taken_as_resolved": "4%"}, "mean coordination number": {"bar": "missed, with an error in a change of 13% (15% among films), against a bar of 10% and 69% for predicting no change", "least_change_taken_as_resolved": "17%"}}, "failed": {"Tauc gap, between like materials": "an error in a change of 29%, against a bar of 9% and 24% for predicting no change"}}, "atoms_in_the_cell": {"As": 12, "Se": 85}, "density_g_per_cm3": 4.194, "youngs_modulus_gpa": 10.384, "mean_coordination": 2.124, "mean_bond_length_angstrom": 2.376, "formation_energy_ev_per_atom": 0.052, "bulk_modulus_gpa": 9.617, "shear_modulus_gpa": 3.933, "failures": [], "structure_from_the_learned_potential": {"cubic_cell_side_angstrom": 14.385, "positions_angstrom": {"As": [[5.314, 11.197, 3.65], [7.875, 5.174, 1.765], [13.467, 12.934, 1.97], [2.438, 13.067, 2.893], [12.613, 10.249, 12.556], [12.205, 4.113, 4.748], [5.062, 13.243, 7.788], [2.185, 11.916, 11.754], [12.098, 1.948, 8.462], [3.128, 8.857, 12.876], [6.601, 11.617, 10.842], [11.142, 4.023, 12.323]], "Se": [[8.659, 8.165, 7.102], [14.006, 9.844, 10.641], [2.251, 12.899, 9.566], [5.52, 2.533, 9.435], [2.954, 2.124, 3.955], [1.754, 6.325, 2.718], [3.504, 11.959, 6.445], [4.702, 0.533, 3.896], [11.379, 0.414, 6.752], [12.923, 0.05, 9.744], [1.68, 13.431, 6.192], [9.926, 12.962, 11.695], [6.505, 8.883, 13.381], [3.284, 1.989, 8.58], [10.069, 8.924, 14.229], [7.28, 6.826, 10.209], [5.508, 2.897, 0.978], [14.035, 2.911, 5.781], [8.055, 7.428, 2.703], [1.001, 7.718, 12.743], [13.59, 4.244, 1.529], [10.334, 2.392, 1.633], [6.984, 13.589, 6.27], [5.53, 4.283, 7.919], [4.323, 14.067, 1.713], [4.899, 6.876, 9.947], [13.267, 1.278, 11.775], [12.697, 11.991, 5.766], [3.123, 2.783, 12.604], [12.996, 6.388, 5.07], [5.495, 5.177, 1.609], [7.7, 11.011, 3.681], [9.6, 6.767, 4.305], [10.633, 5.465, 14.188], [10.932, 8.617, 12.073], [10.375, 9.687, 6.683], [5.79, 11.124, 8.626], [9.274, 2.5, 5.666], [7.634, 11.331, 6.003], [12.373, 10.75, 9.222], [12.208, 8.807, 7.817], [11.744, 7.169, 3.26], [9.543, 13.159, 1.513], [14.163, 4.122, 10.251], [1.379, 3.447, 1.272], [7.881, 14.01, 0.111], [1.57, 6.667, 8.123], [5.395, 8.574, 1.047], [4.866, 10.882, 1.314], [5.457, 2.924, 13.045], [1.659, 8.767, 2.574], [0.003, 12.175, 7.382], [3.356, 10.029, 10.789], [9.997, 0.55, 3.036], [12.321, 13.393, 14.297], [3.942, 13.135, 12.898], [5.594, 13.752, 11.365], [4.135, 6.74, 12.16], [1.936, 0.858, 10.006], [13.686, 10.354, 4.301], [8.542, 12.618, 9.843], [14.018, 9.038, 14.123], [3.133, 5.845, 4.509], [1.152, 0.775, 3.136], [8.188, 8.777, 9.412], [13.839, 5.931, 8.726], [13.386, 4.914, 12.309], [5.589, 3.114, 5.842], [13.28, 0.745, 5.263], [2.288, 4.603, 13.757], [8.238, 10.354, 13.936], [14.341, 14.149, 13.151], [7.517, 3.786, 4.711], [8.301, 5.502, 13.816], [12.378, 10.82, 2.427], [9.172, 0.524, 12.762], [10.381, 5.375, 10.455], [1.999, 5.04, 6.398], [1.177, 12.119, 1.057], [12.494, 2.235, 0.742], [2.533, 9.435, 4.611], [4.833, 8.991, 4.456], [10.645, 4.155, 6.62], [8.892, 3.754, 9.544], [10.074, 1.748, 9.781]]}}, "structure_relaxed_by_dft": {"cubic_cell_side_angstrom": 14.445, "positions_angstrom": {"As": [[4.815, 11.024, 3.326], [7.836, 5.161, 1.82], [13.462, 13.111, 1.875], [2.382, 13.245, 2.672], [12.652, 10.393, 12.714], [12.193, 4.37, 4.669], [5.41, 13.265, 7.549], [2.507, 11.694, 11.645], [12.396, 2.023, 8.406], [2.989, 8.608, 12.526], [6.918, 11.539, 10.476], [10.998, 3.998, 12.521]], "Se": [[8.698, 7.972, 7.372], [13.964, 10.143, 10.689], [2.566, 12.892, 9.591], [5.833, 2.445, 9.68], [3.112, 2.016, 3.888], [2.448, 5.584, 4.373], [3.694, 12.278, 6.169], [4.944, 0.414, 3.525], [11.803, 0.597, 6.553], [13.229, 0.145, 9.683], [1.94, 13.873, 6.156], [10.09, 12.905, 11.646], [6.338, 8.799, 13.208], [3.456, 1.996, 9.142], [9.871, 9.153, 14.251], [7.296, 6.614, 10.324], [5.595, 2.687, 1.038], [14.216, 3.355, 5.53], [7.839, 7.409, 2.794], [0.768, 7.647, 12.529], [13.22, 4.624, 1.45], [10.37, 2.369, 1.659], [7.232, 13.745, 5.913], [5.567, 3.968, 7.959], [4.393, 13.96, 1.462], [4.962, 6.67, 9.788], [13.483, 1.457, 11.689], [13.009, 12.286, 5.564], [2.742, 2.707, 13.205], [12.871, 6.676, 4.964], [5.459, 4.86, 1.913], [7.15, 11.373, 2.845], [9.331, 6.707, 4.439], [10.432, 5.626, 14.219], [10.939, 8.806, 12.185], [10.157, 9.651, 6.737], [6.109, 11.09, 8.235], [9.45, 2.566, 5.741], [7.95, 11.697, 5.043], [12.539, 11.006, 9.058], [12.293, 9.139, 7.562], [11.361, 7.429, 3.359], [9.755, 13.204, 1.547], [13.917, 4.348, 10.339], [1.104, 4.473, 1.684], [8.086, 13.973, 0.08], [0.786, 7.371, 8.836], [5.275, 8.171, 0.761], [3.98, 10.065, 1.268], [5.085, 2.945, 13.219], [1.853, 7.788, 3.388], [0.247, 12.484, 7.159], [3.32, 9.745, 10.443], [10.106, 0.562, 3.097], [12.325, 13.752, 14.271], [4.509, 12.502, 12.816], [5.829, 13.562, 11.216], [3.972, 6.451, 11.882], [2.318, 0.636, 10.551], [13.817, 10.54, 4.073], [8.872, 12.674, 9.656], [14.22, 9.104, 14.077], [3.505, 6.154, 6.312], [1.466, 1.059, 2.519], [8.261, 8.612, 9.679], [13.173, 6.197, 9.064], [13.301, 4.803, 12.563], [5.794, 2.632, 5.993], [13.62, 1.144, 5.037], [2.014, 4.814, 13.968], [7.932, 10.399, 13.786], [14.415, 14.371, 13.157], [7.527, 3.669, 4.836], [8.094, 5.53, 13.909], [12.332, 11.001, 2.34], [9.323, 0.403, 12.735], [10.303, 5.314, 10.594], [2.177, 5.587, 8.196], [1.062, 12.267, 0.903], [12.562, 2.362, 0.795], [2.584, 9.185, 5.033], [4.94, 9.132, 4.812], [10.763, 4.287, 6.663], [9.006, 3.654, 9.499], [10.32, 1.725, 9.643]]}}, "run_times": ["melt and quench on a learned NEP in LAMMPS, and an anneal on PET-MAD-S 1.6, 6 runs (97 to 104 atoms): 634 to 1,070 s each on 4 vCPUs (AMD EPYC, Intel Xeon).", "r²SCAN+rVV10 relaxation in VASP, 6 runs (97 to 104 atoms): 883 to 2,355 s each on 16 vCPUs (AMD EPYC, Intel Xeon).", "r²SCAN response to a field in VASP, 4 runs (97 to 104 atoms): 2,349 to 4,725 s each on 16 vCPUs (AMD EPYC, Intel Xeon).", "r²SCAN+rVV10 force constants in VASP, 4 runs (97 to 104 atoms): 482 to 863 s each on 16 vCPUs (AMD EPYC, Intel Xeon).", "r²SCAN+rVV10 elastic constants in VASP, 6 runs (97 to 104 atoms): 989 to 1,861 s each on 16 vCPUs (AMD EPYC, Intel Xeon).", "HSE06 levels in VASP, 4 runs (97 to 104 atoms): 158 to 245 s each on 16 vCPUs (AMD EPYC).", "r²SCAN optical spectrum in VASP, 4 runs (97 to 104 atoms): 459 to 831 s each on 16 vCPUs (AMD EPYC, Intel Xeon)."]}